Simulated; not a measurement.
{"formula": "Sr2CoSi2O7", "space_group": "P-42_1m", "property": "phonon spectrum", "method": {"name": "harmonic phonons by finite displacements in r²SCAN+U", "program": "The DFT code for the forces and phonopy 4.13 for the interpolation, with our own scripts for the force constants and sums", "known_error": "In our tests of r²SCAN on magnetic insulators, mostly with a U, the highest optical frequency at Γ, without any longitudinal shift, was typically 1% from the measured one and at worst 35% (17 crystals), and the entropy, which lacks the spins' part, up to 22% too low (4)."}, "notes": ["The force constants are from frozen waves at 6 distinct wavevectors, on a superlattice that is at least 10 Å across.", "The LO–TO splitting is from Born charges and ε∞ found by perturbation theory with PBEsol+U, on the crystal as relaxed in PBEsol+U, with a U of 3.32 eV on Co, so the longitudinal modes and the highest frequency are less sure than the rest.", "The optical frequencies at Γ are without the shift of the longitudinal modes.", "The sums over the modes are given whether or not the crystal survives to each temperature, and leave out anharmonicity, thermal expansion and the spins' part.", "An instability between the calculated wavevectors could be missed, as could a weak one to a uniform strain.", "The Debye temperature is that of a Debye spectrum with the same mean frequency, and can lie far from the usual one, which rests on the sound waves.", "The dispersion's lines are in the reciprocal axes of the conventional cell, and run from Γ up to the wave that doubles the primitive cell. A point with * is interpolated, which is least sure for the lowest branches, and can make a real mode imaginary. At ζ = 0 the longitudinal modes have their shift for that direction.", "The remaining notes are on the crystal's structure and ground state.", "In our tests on oxides, the gap in r²SCAN with a U missed measured ones by 0.5 eV on average, and was about as often too wide as too narrow.", "r²SCAN+U can choose the wrong magnetic order, or give one to a crystal that really has none."], "structure": {"cell": {"a": 8.036, "c": 5.165}, "sites": [["Sr", "4e", 0.1658, 0.6658, 0.4934], ["Co", "2a", 0, 0, 0], ["Si", "4e", 0.3618, 0.8618, 0.0548], ["O", "2c", 0, 0.5, 0.8381], ["O", "4e", 0.3602, 0.8602, 0.7449], ["O", "8f", 0.0795, 0.1917, 0.7991]], "relaxed_in": "r²SCAN+U (U = 2.3 eV on Co)", "starting_structure": "a calculated one from the Materials Project"}, "values": {"has_imaginary_modes": false, "highest_frequency_cm-1": 1064, "optical_frequencies_at_gamma_cm-1": [72, 83, 83, 99, 112, 120, 120, 128, 128, 135, 141, 141, 150, 152, 153, 169, 176, 176, 180, 193, 193, 198, 205, 205, 233, 241, 247, 260, 260, 268, 268, 302, 311, 311, 331, 331, 349, 428, 440, 440, 442, 451, 468, 468, 472, 472, 474, 529, 529, 572, 572, 593, 594, 647, 662, 827, 827, 894, 895, 895, 896, 899, 970, 970, 975, 996, 999, 1010, 1010], "highest_longitudinal_frequency_at_gamma_cm-1": 1061, "frequencies_at_zone_boundary_cm-1": {"X": [58, 58, 65, 65, 90, 90, 105, 105, 108, 108, 126, 126, 138, 138, 144, 144, 160, 160, 165, 165, 169, 169, 200, 200, 223, 223, 229, 229, 243, 243, 254, 254, 264, 264, 314, 314, 320, 320, 334, 334, 433, 433, 453, 453, 462, 462, 470, 470, 500, 500, 522, 522, 569, 569, 597, 597, 655, 655, 834, 834, 892, 892, 898, 898, 946, 946, 990, 990, 996, 996, 1019, 1019], "M": [72, 72, 80, 80, 88, 88, 93, 93, 105, 105, 127, 127, 130, 130, 140, 140, 151, 151, 167, 167, 190, 190, 203, 203, 211, 211, 227, 227, 238, 238, 258, 258, 260, 260, 310, 310, 316, 316, 356, 356, 435, 435, 450, 450, 470, 470, 471, 471, 474, 474, 525, 525, 569, 569, 599, 599, 658, 658, 839, 839, 891, 891, 896, 896, 942, 942, 993, 993, 994, 994, 1019, 1019], "Z": [78, 81, 81, 81, 96, 96, 103, 103, 107, 111, 111, 122, 127, 128, 130, 131, 131, 151, 151, 153, 168, 172, 176, 176, 204, 204, 224, 240, 241, 241, 244, 265, 268, 268, 317, 317, 325, 331, 346, 346, 437, 437, 446, 446, 451, 469, 474, 474, 480, 482, 517, 517, 563, 563, 598, 607, 654, 655, 828, 828, 894, 894, 898, 901, 903, 956, 986, 986, 1007, 1007, 1013, 1064], "R": [79, 79, 86, 86, 94, 94, 103, 103, 113, 113, 118, 118, 125, 125, 132, 132, 142, 142, 159, 159, 167, 167, 191, 191, 197, 197, 234, 234, 236, 236, 246, 246, 264, 264, 313, 313, 331, 331, 345, 345, 440, 440, 458, 458, 464, 464, 470, 470, 481, 481, 511, 511, 565, 565, 599, 599, 654, 654, 833, 833, 892, 892, 901, 901, 931, 931, 992, 992, 1006, 1006, 1035, 1035], "A": [80, 80, 87, 87, 90, 90, 101, 101, 112, 112, 114, 114, 124, 124, 143, 143, 146, 146, 153, 153, 175, 175, 192, 192, 193, 193, 233, 233, 234, 234, 250, 250, 261, 261, 312, 312, 337, 337, 338, 338, 441, 441, 454, 454, 468, 468, 471, 471, 483, 483, 505, 505, 567, 567, 595, 595, 655, 655, 841, 841, 891, 891, 893, 893, 937, 937, 995, 995, 1013, 1013, 1024, 1024]}, "dispersion_cm-1": {"(ζ, 0, 0)": {"ζ = 0": [0, 0, 0, 72, 83, 84, 99, 112, 120, 121, 128, 135, 135, 141, 150, 152, 153, 153, 169, 176, 179, 180, 193, 194, 198, 205, 227, 233, 241, 247, 260, 260, 268, 278, 302, 311, 313, 331, 336, 349, 428, 440, 442, 451, 463, 468, 468, 472, 474, 505, 529, 530, 572, 573, 593, 594, 647, 662, 827, 838, 894, 895, 896, 899, 936, 970, 975, 986, 996, 999, 1010, 1025], "ζ = 1/4*": [32, 36, 60, 74, 79, 83, 101, 104, 115, 122, 129, 131, 134, 136, 149, 150, 151, 155, 168, 170, 173, 182, 192, 199, 209, 211, 226, 232, 246, 250, 254, 254, 260, 278, 308, 312, 316, 328, 329, 345, 430, 436, 450, 453, 463, 464, 469, 470, 483, 507, 524, 528, 571, 571, 595, 596, 649, 660, 829, 837, 893, 894, 898, 898, 939, 957, 985, 987, 996, 998, 1013, 1023], "ζ = 1/2": [58, 58, 65, 65, 90, 90, 105, 105, 108, 108, 126, 126, 138, 138, 144, 144, 160, 160, 165, 165, 169, 169, 200, 200, 223, 223, 229, 229, 243, 243, 254, 254, 264, 264, 314, 314, 320, 320, 334, 334, 433, 433, 453, 453, 462, 462, 470, 470, 500, 500, 522, 522, 569, 569, 597, 597, 655, 655, 834, 834, 892, 892, 898, 898, 946, 946, 990, 990, 996, 996, 1019, 1019]}, "(ζ, ζ, 0)": {"ζ = 0": [0, 0, 0, 72, 83, 84, 99, 112, 120, 121, 128, 135, 135, 141, 150, 152, 153, 153, 169, 176, 179, 180, 193, 194, 198, 205, 227, 233, 241, 247, 260, 260, 268, 278, 302, 311, 313, 331, 336, 349, 428, 440, 442, 451, 463, 468, 468, 472, 474, 505, 529, 530, 572, 573, 593, 594, 647, 662, 827, 838, 894, 895, 896, 899, 936, 970, 975, 986, 996, 999, 1010, 1025], "ζ = 1/4*": [43, 47, 74, 80, 83, 91, 97, 99, 113, 118, 123, 128, 131, 140, 141, 147, 150, 155, 166, 168, 173, 186, 200, 200, 207, 215, 226, 230, 240, 250, 253, 256, 266, 267, 312, 312, 318, 323, 330, 354, 430, 436, 454, 457, 458, 464, 467, 469, 480, 502, 520, 529, 569, 570, 597, 598, 652, 660, 832, 839, 893, 894, 895, 897, 941, 952, 988, 989, 995, 997, 1014, 1022], "ζ = 1/2": [72, 72, 80, 80, 88, 88, 93, 93, 105, 105, 127, 127, 130, 130, 140, 140, 151, 151, 167, 167, 190, 190, 203, 203, 211, 211, 227, 227, 238, 238, 258, 258, 260, 260, 310, 310, 316, 316, 356, 356, 435, 435, 450, 450, 470, 470, 471, 471, 474, 474, 525, 525, 569, 569, 599, 599, 658, 658, 839, 839, 891, 891, 896, 896, 942, 942, 993, 993, 994, 994, 1019, 1019]}, "(0, 0, ζ)": {"ζ = 0": [0, 0, 0, 72, 83, 83, 99, 112, 120, 120, 128, 128, 135, 141, 141, 150, 153, 166, 169, 176, 176, 180, 193, 193, 198, 205, 205, 241, 247, 259, 260, 268, 268, 289, 302, 311, 311, 331, 331, 350, 428, 440, 440, 442, 451, 468, 471, 472, 472, 474, 529, 529, 572, 572, 594, 617, 647, 665, 827, 827, 894, 895, 895, 899, 899, 970, 970, 975, 999, 1010, 1010, 1061], "ζ = 1/4*": [50, 50, 75, 88, 91, 91, 94, 110, 116, 116, 121, 121, 136, 140, 140, 142, 146, 153, 159, 162, 162, 170, 179, 179, 207, 207, 219, 228, 244, 255, 263, 268, 268, 272, 311, 315, 315, 339, 339, 343, 432, 439, 443, 443, 451, 468, 472, 472, 476, 477, 524, 524, 567, 567, 596, 612, 649, 661, 827, 827, 894, 894, 898, 898, 901, 966, 978, 978, 1006, 1008, 1008, 1063], "ζ = 1/2": [78, 81, 81, 81, 96, 96, 103, 103, 107, 111, 111, 122, 127, 128, 130, 131, 131, 151, 151, 153, 168, 172, 176, 176, 204, 204, 224, 240, 241, 241, 244, 265, 268, 268, 317, 317, 325, 331, 346, 346, 437, 437, 446, 446, 451, 469, 474, 474, 480, 482, 517, 517, 563, 563, 598, 607, 654, 655, 828, 828, 894, 894, 898, 901, 903, 956, 986, 986, 1007, 1007, 1013, 1064]}}, "density_of_states": {"bin_width_cm-1": 100, "percent_of_modes": [9, 25, 13, 8, 14, 8, 4, 0, 8, 6, 5]}, "mean_frequency_cm-1": 414, "mean_frequency_by_element_cm-1": {"Sr": 131, "Co": 215, "Si": 588, "O": 474}, "debye_temperature_of_the_mean_frequency_K": 795, "widest_gap_cm-1": 162, "branch_groups": [{"branches": 34, "range_cm-1": [0, 289], "kinetic_energy_percent": {"O": 42, "Sr": 35, "Co": 15}}, {"branches": 6, "range_cm-1": [302, 356], "kinetic_energy_percent": {"O": 81, "Si": 12}}, {"branches": 12, "range_cm-1": [428, 530], "kinetic_energy_percent": {"O": 78, "Si": 17}}, {"branches": 2, "range_cm-1": [563, 573], "kinetic_energy_percent": {"O": 83, "Si": 13}}, {"branches": 2, "range_cm-1": [593, 617], "kinetic_energy_percent": {"O": 78, "Si": 19}}, {"branches": 2, "range_cm-1": [647, 665], "kinetic_energy_percent": {"Si": 51, "O": 48}}, {"branches": 2, "range_cm-1": [827, 841], "kinetic_energy_percent": {"O": 86, "Si": 14}}, {"branches": 12, "range_cm-1": [891, 1064], "kinetic_energy_percent": {"O": 64, "Si": 35}}], "zero_point_energy_meV_per_atom": 77.1, "vibrational_free_energy_meV_per_atom": {"50 K": 77, "100 K": 75, "200 K": 65, "298 K": 48, "600 K": -38, "1000 K": -205}, "vibrational_entropy_J_per_K_mol_atoms": {"50 K": 1.5, "100 K": 5.6, "200 K": 13.4, "298 K": 19.8, "600 K": 34.0, "1000 K": 45.8}, "isochoric_heat_capacity_J_per_K_mol_atoms": {"50 K": 3.5, "100 K": 8.4, "200 K": 14.3, "298 K": 17.8, "600 K": 22.3, "1000 K": 23.9}, "isochoric_specific_heat_at_298_K_J_per_g_K": 0.53, "mean_on_site_force_constant_N_per_m": {"Sr": 109, "Co": 218, "Si": 746, "O": 290}, "rms_displacement_along_one_axis_at_298_K_Å": {"Sr": 0.089, "Co": 0.081, "Si": 0.073, "O": 0.098}, "rms_displacement_along_one_axis_at_0_K_Å": {"Sr": 0.042, "Co": 0.042, "Si": 0.042, "O": 0.06}, "rms_displacement_by_axis_at_298_K_Å": {"Sr": {"c": 0.085, "perpendicular to c": 0.091}, "Co": {"c": 0.089, "perpendicular to c": 0.077}, "Si": {"c": 0.069, "perpendicular to c": 0.074}, "O": {"c": 0.088, "perpendicular to c": 0.102}}}, "ground_state": {"method": "r²SCAN+U", "program": "dft", "energy_above_hull_meV_per_atom": 0, "magnetic_order": "antiferromagnetic"}, "notes_on_the_results": {"notes": ["The zone's boundary is listed only where a wave doubles the cell. The softest mode there has 44% of its kinetic energy on Sr, 32% on O, 13% on Co and 11% on Si. O moves furthest.", "The forces are those of its calculated antiferromagnetic order at 0 K."]}, "run_times": {"this_property": ["r²SCAN+U single point (24 atoms, 32 k-points, spin-polarised): 44 s on 4 vCPUs (AMD EPYC).", "r²SCAN+U single point, 92 runs (spin-polarised): from 16 s (24 atoms, 32 k-points) to 85 s (48 atoms, 16 k-points) on 16 vCPUs, summing to 58 min.", "PBEsol+U single point, 4 runs (24 atoms, spin-polarised): from 12 s (16 k-points, light settings) to 20 s (24 k-points) on 4 vCPUs (AMD EPYC), summing to 63 s.", "PBEsol+U single point (24 atoms, 175 k-points, spin-polarised): 18 s on 16 vCPUs (AMD EPYC).", "PBEsol+U search for the lowest filling of the orbitals, 2 runs (24 atoms, 8 k-points, spin-polarised, light settings): 11 to 37 s each on 4 vCPUs (AMD EPYC).", "PBEsol+U relaxation (24 atoms, 24 k-points, spin-polarised, 6 steps): 17 s on 16 vCPUs (AMD EPYC).", "PBEsol+U single point with band energies, 2 runs (24 atoms, 175 k-points, spin-polarised): 22 s (bands at 6 k-points) and 36 s (bands at 43 k-points) on 16 vCPUs (AMD EPYC).", "PBEsol+U DFPT permittivity and Born charges with their ground state (24 atoms, 24 k-points, further k-points of its own for the field's response, spin-polarised): 33 s on 16 vCPUs (AMD EPYC).", "phonopy, phonon spectrum and thermal properties from given force constants (24 atoms): 3 s on 4 vCPUs (AMD EPYC).", "phonopy, phonon density of states from given force constants (24 atoms): 2 s on 4 vCPUs (AMD EPYC).", "phonopy, phonon dispersion from given force constants (24 atoms): 2 s on 4 vCPUs (AMD EPYC).", "Together these used 16 vCPU-hours."]}}